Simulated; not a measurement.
{"title": "On ZnF₂(110), one Zn atom takes 1 NMe₂ in exchange for the surface's halide", "sort": "ligand exchange", "process": "A model of a step in thermal atomic layer etching. Materials and reagents are varied systematically, so this pair needn't be a known or workable etch.", "surface": "ZnF₂(110). The reacting atom is one of the top Zn atoms, chosen for its low coordination. It starts with 5 F as neighbours, of which no F is terminal.", "notation": "Each energy is that of its equation's right side less the left, so it's negative where energy is released. What isn't in square brackets is a gas. NMe₂ is dimethylamide.", "series": [{"series": "On fluorides and fluorinated surfaces, a metal atom takes 1 NMe₂ in exchange for the surface's halide", "what_changes": "the surface", "here": "ZnF₂(110)"}, {"series": "On the (110) face of a rutile difluoride, a metal atom takes 1 NMe₂ in exchange for the surface's halide", "what_changes": "the compound", "here": "ZnF₂"}, {"series": "On ZnF₂(110), one Zn atom takes 1 of an anionic ligand in exchange for the surface's halide", "what_changes": "the ligand", "here": "NMe₂"}, {"series": "On ZnF₂(110), one Zn atom takes one NMe₂ after another", "what_changes": "their number", "here": 1}], "method": {"slab": "The slab was cut from the crystal, at r²SCAN+rVV10's lattice, as a stoichiometric and nonpolar one whose ending the learned potential PET-MAD chose. Both its sides were relaxed in r²SCAN+rVV10 before its lowest atoms were held. For this record DFT relaxed all but the 40 held atoms of the slab's 144 (Zn₄₈F₉₆), in a periodic cell of 13.24 by 14.13 Å at 62° (1.65 nm²) that is 30 Å high.", "dft": "Plane-wave PAW DFT in our DFT code, with a cutoff of 570 eV (around which the plane waves fade out), the Γ point alone, Gaussian smearing of 0.02 eV and a dipole correction. Each gas is one molecule in a box, at the same cutoff. Structures were converged on r²SCAN+rVV10's own forces, to 0.03 eV/Å unless a doubt says otherwise, by our optimiser, in which a learned potential only chooses the next point. Each energy is then a single point with a search for lower electronic states, magnetic ones included. The values in HSE06-D3(BJ), rev-vdW-DF2, RPBE and ωB97M-V are such single points on r²SCAN+rVV10's structures, and not those methods' own minima or saddles. RPBE has no dispersion term, so can put a state that dispersion binds, as it does a large adsorbed molecule, far too high.", "search": "Each changed surface was searched with the potential PET-MAD-S 1.6, learned from r²SCAN without spin, with D3(BJ) added, in 144 to 624 relaxations from random starts, short hot dynamics, ligands placed anew and hops of anions. Only forms in which every ligand is whole and bonded to the reacting atom, and no other metal atom has moved by over 1.6 Å, were counted. Those counts include a deeper search, from new starts and with more moves of anions, for the surface without its Zn atom and 2 F. The vacancy was also searched without the limit on moves. Molecules' shapes and spins were searched with the learned potential OrbMol-v2. DFT relaxed the lowest one or few of each, and its own lowest is given. A lower form may exist.", "crystal": "The bulk crystal is ZnF₂ in the space group P4_2/mnm, relaxed in r²SCAN+rVV10, with a 5×5×7 mesh of k-points."}, "known_errors": ["This sort missed our check against the temperatures at which chlorosilanes and TiCl₄ begin to etch fluoride powders, which tests only an order. Over 17 cases, the energy of an atom's whole removal from one flat face in r²SCAN+rVV10 put 28 of 38 like pairs (74%) in the measured order, where the mark was 75% and chance gives 50%. Those cases rest on seven slabs, and no other ligand or sort of surface was tested.", "A search with twice the effort and another seed led DFT to a form of one of the changed surfaces over 0.1 eV lower in 11 of 46 repeated cases (by up to 1.33 eV). Those repeats were made without any deeper search. On halides, slabs with 1.5 to 2.1 times the atoms changed 12 cases' energies by 0.076 eV on average (2.1% of their mean size), and by at most 0.22. VASP, on the same structures and where it found the same total moments, changed 26 cases' energies by 0.035 eV on average (1.3% of their mean size), and by at most 0.18. A finer k-mesh changed 24 cases' energies by 0.007 eV on average (0.2% of their mean size), and by at most 0.08.", "With two or more ligands on the atom, one search alone can miss a far lower form. ", "Molecules and crystals passed our check of the changes between like cases, against measured or tabulated enthalpies, which include the vibrations that these energies lack. r²SCAN+rVV10's mean errors, with their shares of the enthalpies' mean size, were 0.17 eV (5%) for 19 sublimations of halides, 0.10 eV (9%) for 13 gaseous dimers and adducts, 0.31 eV (33%) for 9 gas reactions that each exchange two to four F for Cl (half of it from InF₃ alone) and 0.33 eV (35%) for 4 reactions that form gaseous acetylacetonates. In the first two groups its values mostly lie above the enthalpies. On r²SCAN+rVV10's structures the four shares were 4, 8, 50 and 52% in HSE06-D3(BJ); 11, 10, 39 and 46% in rev-vdW-DF2; 43, 42, 41 and 53% in RPBE; 4, 5, 35 and 24% in ωB97M-V.", "Energies are electronic ones, extrapolated to no smearing, with no zero-point, thermal or entropy terms and no spin–orbit coupling. They hold for this slab and coverage, and the slab's size wasn't varied for this case.", "These are differences between minima. No barrier was calculated, nor any decomposition of the ligands, and each gas is the one written molecule, though some would condense or form larger ones."], "values": [{"quantity": "energy to take up the last ligand from its acid", "definition": "[the starting surface] + HNMe₂ → [the surface with 1 NMe₂ on its Zn atom and 1 F fewer] + HF", "eV": {"r²SCAN+rVV10": 0.96, "HSE06-D3(BJ)": 1.12, "rev-vdW-DF2": 0.9, "RPBE": 1.79, "ωB97M-V": 0.94}, "agreement": "The 4 methods with dispersion agree on the sign, and span 0.22 eV, or 23% of r²SCAN+rVV10's value. RPBE, without dispersion, has the same sign as r²SCAN+rVV10."}, {"quantity": "energy for the atom to leave with its ligands", "definition": "[the surface with 1 NMe₂ on its Zn atom and 1 F fewer] → [the surface without its Zn atom and 2 F] + ZnF(NMe₂)", "eV": {"r²SCAN+rVV10": 3.63, "HSE06-D3(BJ)": 3.01, "rev-vdW-DF2": 2.71, "RPBE": 0.65, "ωB97M-V": 3.5}, "agreement": "The 4 methods with dispersion agree on the sign, and span 0.92 eV, or 25% of r²SCAN+rVV10's value. RPBE, without dispersion, has the same sign as r²SCAN+rVV10."}, {"quantity": "energy for the atom to leave as its plain halide", "definition": "[the starting surface] → [the surface without its Zn atom and 2 F] + ZnF₂", "eV": {"r²SCAN+rVV10": 4.03, "HSE06-D3(BJ)": 3.59, "rev-vdW-DF2": 3.09, "RPBE": 1.83, "ωB97M-V": 3.85}, "agreement": "The 4 methods with dispersion agree on the sign, and span 0.94 eV, or 23% of r²SCAN+rVV10's value. RPBE, without dispersion, has the same sign as r²SCAN+rVV10."}, {"quantity": "energy of the whole removal from this site", "definition": "[the starting surface] + HNMe₂ → [the surface without its Zn atom and 2 F] + ZnF(NMe₂) + HF", "eV": {"r²SCAN+rVV10": 4.6, "HSE06-D3(BJ)": 4.14, "rev-vdW-DF2": 3.61, "RPBE": 2.44, "ωB97M-V": 4.44}, "agreement": "The 4 methods with dispersion agree on the sign, and span 0.99 eV, or 22% of r²SCAN+rVV10's value. RPBE, without dispersion, has the same sign as r²SCAN+rVV10."}, {"quantity": "energy of the vacancy's healing", "definition": "[the surface without its Zn atom and 2 F] → [the surface without its Zn atom and 2 F, with its other metal atoms free to change sites]", "eV": {"HSE06-D3(BJ)": -0.65, "rev-vdW-DF2": -0.64, "RPBE": -0.57, "ωB97M-V": -0.68}}, {"quantity": "energy of the whole removal from the bulk crystal", "definition": "[one Zn atom's share of the bulk crystal] + HNMe₂ → ZnF(NMe₂) + HF", "eV": {"r²SCAN+rVV10": 3.42, "HSE06-D3(BJ)": 3.12, "rev-vdW-DF2": 2.69, "RPBE": 1.89, "ωB97M-V": 3.31}, "agreement": "The 4 methods with dispersion agree on the sign, and span 0.73 eV, or 21% of r²SCAN+rVV10's value. RPBE, without dispersion, has the same sign as r²SCAN+rVV10."}, {"quantity": "energy to take up the last ligand from another reagent", "definition": "[the starting surface] + Ga(NMe₂)₃ → [the surface with 1 NMe₂ on its Zn atom and 1 F fewer] + GaF(NMe₂)₂", "eV": {"r²SCAN+rVV10": 0.23, "HSE06-D3(BJ)": 0.44, "rev-vdW-DF2": 0.21, "ωB97M-V": 0.24}}, {"quantity": "energy of the whole removal from this site by that reagent", "definition": "[the starting surface] + Ga(NMe₂)₃ → [the surface without its Zn atom and 2 F] + ZnF(NMe₂) + GaF(NMe₂)₂", "eV": {"r²SCAN+rVV10": 3.86, "HSE06-D3(BJ)": 3.45, "rev-vdW-DF2": 2.92, "RPBE": 1.53, "ωB97M-V": 3.74}, "agreement": "The 4 methods with dispersion agree on the sign, and span 0.94 eV, or 24% of r²SCAN+rVV10's value. RPBE, without dispersion, has the same sign as r²SCAN+rVV10."}], "notes": ["The energies of leaving and removal are to the vacancy at the atom's own site. Adding the energy of healing gives them once its neighbours have moved."], "states": {"about": "All of these are r²SCAN+rVV10's, unless a key names another method. An atom's number is its place in the cell, and a bonded neighbour is any atom within about 1.3 times the sum of the covalent radii. A slab's gap and edges are those of the whole thin slab at its k-points, surface states and underside included, so they aren't the material's own. Where a molecule has no bound empty level, its LUMO is a state of its box. The dipole is the whole cell's, and is positive where its positive end is on top. Numbers differ from state to state. Positions are those of the reacting atom, its ligands and their bonded neighbours, or of the atoms around a vacancy, with the vacuum along +z.", "each": [{"state": "the starting surface", "formula": "Zn₄₈F₉₆", "bonded_neighbours_Å": {"Zn43": "F87 1.96, F100 2.00, F120 2.00, F97 2.00, F123 2.00"}, "bonds_that_tie_it_to_the_surface_Å": {"Zn43": [1.96, 2.0, 2.0, 2.0, 2.0]}, "bader_charges_e": {"Zn43": 1.52}, "gap_eV": {"r²SCAN+rVV10": 3.79, "HSE06-D3(BJ)": 5.55}, "band_edges_from_the_vacuum_eV": {"r²SCAN+rVV10": {"highest_filled": -8.34, "lowest_empty": -4.55}, "HSE06-D3(BJ)": {"highest_filled": -9.63, "lowest_empty": -4.08}}, "dipole_e_Å": -0.05, "positions_Å": "Zn43 9.98 6.24 13.81; F87 9.83 6.24 11.85; F97 11.22 4.68 13.87; F100 11.22 7.80 13.88; F120 8.77 4.68 14.12; F123 8.77 7.80 14.12"}, {"state": "the surface with 1 NMe₂ on its Zn atom and 1 F fewer", "formula": "Zn₄₈C₂H₆NF₉₅", "other_starts_relaxed_by_dft_lie_higher_by_eV": [0.11, 0.19, 1.07], "bonded_neighbours_Å": {"Zn43": "N144 1.99, F87 1.99, F97 2.02, F120 2.09, F100 2.11"}, "bonds_that_tie_it_to_the_surface_Å": {"Zn43": [1.99, 2.02, 2.09, 2.11]}, "ligands'_bonds_to_metal_atoms_Å": ["NMe₂: N144–Zn43 1.99, N144–Zn44 1.98"], "rise_from_its_starting_place_Å": 0.09, "bader_charges_e": {"Zn43": 1.39, "N144": -1.17, "sum over the ligands": -0.4}, "gap_eV": {"r²SCAN+rVV10": 3.08, "HSE06-D3(BJ)": 4.26}, "band_edges_from_the_vacuum_eV": {"r²SCAN+rVV10": {"highest_filled": -7.06, "lowest_empty": -3.98}, "HSE06-D3(BJ)": {"highest_filled": -7.76, "lowest_empty": -3.5}}, "dipole_e_Å": 0.53, "positions_Å": "Zn43 9.96 6.35 13.90; Zn44 10.66 9.22 13.98; F87 9.68 6.23 11.93; F97 11.17 4.74 13.89; F100 11.54 7.55 13.20; F120 8.69 4.70 14.13; N144 9.77 7.89 15.14; C145 10.62 7.54 16.31; C146 8.48 8.35 15.67; H147 11.59 7.16 16.00; H148 10.12 6.77 16.92; H149 10.78 8.42 16.94; H150 7.88 8.75 14.84; H151 8.62 9.19 16.35; H152 7.93 7.56 16.18"}, {"state": "HNMe₂", "formula": "C₂H₇N", "bonded_neighbours_Å": {"H1": "N2 1.01"}, "bader_charges_e": {"H1": 0.34, "N2": -1.03}}, {"state": "HF", "formula": "HF", "bonded_neighbours_Å": {"H1": "F2 0.92"}, "bader_charges_e": {"H1": 0.72, "F2": -0.72}}, {"state": "the surface without its Zn atom and 2 F", "formula": "Zn₄₇F₉₄", "other_starts_relaxed_by_dft_lie_higher_by_eV": [0.1, 0.11], "bonded_neighbours_Å": {"F86": "Zn15 1.92, Zn17 1.93", "F96": "Zn42 1.90, Zn22 1.92", "F99": "Zn24 1.90, Zn43 1.91", "F119": "Zn42 1.91, Zn36 1.92", "Zn43": "F128 1.88, F99 1.91, F90 1.99, F124 2.08, F102 2.10", "Zn36": "F131 1.91, F119 1.92, F121 1.96, F118 2.06, F120 2.14", "Zn38": "F128 1.93, F132 1.93, F131 1.95, F123 2.15, F122 2.17, F121 2.22", "Zn22": "F127 1.92, F96 1.92, F97 1.97, F94 2.00, F95 2.18"}, "gap_eV": {"r²SCAN+rVV10": 3.79, "HSE06-D3(BJ)": 5.56}, "dipole_e_Å": 0.13, "positions_Å": "Zn22 13.20 4.50 13.74; Zn36 6.74 4.86 13.82; Zn38 6.72 7.88 14.09; Zn43 10.00 9.27 13.84; F86 9.79 6.23 11.87; F96 11.29 4.52 13.95; F99 11.41 7.98 13.91; F119 8.34 4.06 14.52"}, {"state": "ZnF(NMe₂)", "formula": "ZnC₂H₆NF", "bonded_neighbours_Å": {"Zn1": "F2 1.72, N3 1.78"}, "bader_charges_e": {"Zn1": 1.18, "F2": -0.71, "N3": -1.19}, "homo_lumo_gap_eV": {"r²SCAN+rVV10": 3.68, "HSE06-D3(BJ)": 4.51}, "positions_Å": "Zn1 7.55 9.55 8.50; F2 6.20 10.54 8.89; N3 8.87 8.46 7.99; C4 9.17 7.24 8.71; C5 10.01 8.96 7.26; H6 9.98 7.37 9.45; H7 9.49 6.46 8.01; H8 8.29 6.87 9.24; H9 10.87 9.20 7.90; H10 9.76 9.87 6.70; H11 10.35 8.21 6.53"}, {"state": "ZnF₂", "formula": "ZnF₂", "bonded_neighbours_Å": {"Zn1": "F3 1.71, F2 1.71"}, "bader_charges_e": {"Zn1": 1.36, "F3": -0.68}}, {"state": "the surface without its Zn atom and 2 F, with its other metal atoms free to change sites", "formula": "Zn₄₇F₉₄", "other_starts_relaxed_by_dft_lie_higher_by_eV": [0.11], "bonded_neighbours_Å": {"Zn38": "F122 1.93, F86 1.97, F96 2.01, F120 2.03, F131 2.03", "F86": "Zn38 1.97, Zn15 2.03, Zn17 2.03", "F96": "Zn42 1.98, Zn38 2.01, Zn22 2.12", "F120": "Zn24 2.03, Zn43 2.03, Zn38 2.03", "Zn43": "F122 1.93, F90 1.97, F101 2.01, F120 2.03, F123 2.03", "Zn42": "F82 1.96, F96 1.98, F115 2.00, F93 2.01, F131 2.02", "Zn24": "F128 1.94, F127 1.94, F120 2.03, F98 2.03, F99 2.14, F97 2.14", "Zn36": "F119 1.88, F130 1.91, F117 2.01, F118 2.07, F131 2.07"}, "gap_eV": {"r²SCAN+rVV10": 3.79, "HSE06-D3(BJ)": 5.55}, "dipole_e_Å": 0.3}, {"state": "Ga(NMe₂)₃", "formula": "GaC₆H₁₈N₃", "bonded_neighbours_Å": {"Ga1": "N11 1.81, N20 1.81, N2 1.81"}, "bader_charges_e": {"Ga1": 1.65, "N20": -1.27}}, {"state": "GaF(NMe₂)₂", "formula": "GaC₄H₁₂N₂F", "bonded_neighbours_Å": {"Ga1": "F2 1.76, N3 1.79, N12 1.79"}, "bader_charges_e": {"Ga1": 1.75, "F2": -0.75, "N12": -1.28}}]}, "run_times": ["r²SCAN+rVV10 relaxation in our DFT code, with the learned potential PET-MAD choosing the steps, 10 runs (141 to 152 atoms): 34 to 359 s each on 16 vCPUs (AMD EPYC, Intel Xeon).", "r²SCAN+rVV10 single point in our DFT code, with a search for lower electronic states, 10 runs (141 to 152 atoms): 64 to 455 s each on 16 vCPUs (AMD EPYC, AMD EPYC 9R45, Intel Xeon).", "search for low forms with the learned potential PET-MAD and D3(BJ), 4 runs (141 to 152 atoms): 1,624 to 4,785 s each on 16 vCPUs (AMD EPYC, Intel Xeon).", "search for low forms with the learned potential PET-MAD and D3(BJ), 2 runs (141 to 144 atoms): 1,988 to 2,667 s each on 32 vCPUs (AMD EPYC, Intel Xeon).", "rev-vdW-DF2 single point in our DFT code, with a search for lower electronic states, 4 runs (141 to 152 atoms): 45 to 72 s each on 16 vCPUs (AMD EPYC).", "RPBE single point in our DFT code, with a search for lower electronic states, 4 runs (141 to 152 atoms): 33 to 76 s each on 16 vCPUs (AMD EPYC).", "HSE06-D3(BJ) single point in our DFT code, with a search for lower electronic states, 2 runs (141 to 144 atoms): 16 to 18 s each on one H200.", "ωB97M-V single point in our DFT code, with a search for lower electronic states, 2 runs (141 to 144 atoms): 42 to 44 s each on one H200.", "HSE06-D3(BJ) single point in our DFT code, with a search for lower electronic states (152 atoms): 421 s on 16 vCPUs (AMD EPYC 9R45).", "a run of our DFT code that needed more memory (152 atoms): 1,837 s on 16 vCPUs (Intel Xeon).", "ωB97M-V single point in our DFT code, with a search for lower electronic states, 2 runs (141 to 152 atoms): 42 to 55 s each on one H100.", "search for a molecule's low forms with the learned potential OrbMol-v2, 6 runs (2 to 28 atoms): 10 to 105 s each on 8 vCPUs (AMD EPYC, Intel Xeon).", "r²SCAN+rVV10 relaxation of a molecule in our DFT code, with the learned potential OrbMol-v2 choosing the steps, 6 runs (2 to 28 atoms): 12 to 58 s each on 16 vCPUs (AMD EPYC, Intel Xeon).", "r²SCAN+rVV10 single point of a molecule in our DFT code, with a search for lower electronic states, 4 runs (2 to 11 atoms): 30 to 39 s each on 8 vCPUs (AMD EPYC).", "rev-vdW-DF2 single point of a molecule in our DFT code, with a search for lower electronic states, 4 runs (2 to 11 atoms): 16 to 27 s each on 8 vCPUs (AMD EPYC).", "RPBE single point of a molecule in our DFT code, with a search for lower electronic states, 4 runs (2 to 11 atoms): 9 to 15 s each on 8 vCPUs (AMD EPYC).", "HSE06-D3(BJ) single point of a molecule in our DFT code, with a search for lower electronic states, 3 runs (2 to 10 atoms): 19 to 29 s each on 8 vCPUs (AMD EPYC).", "ωB97M-V single point of a molecule in our DFT code, with a search for lower electronic states, 3 runs (2 to 10 atoms): 60 to 83 s each on 8 vCPUs (AMD EPYC).", "HSE06-D3(BJ) single point of a molecule in our DFT code, with a search for lower electronic states, 3 runs (11 to 28 atoms): 9 to 15 s each on one H200.", "ωB97M-V single point of a molecule in our DFT code, with a search for lower electronic states, 3 runs (11 to 28 atoms): 16 to 29 s each on one H200.", "HSE06-D3(BJ) single point in our DFT code, with a search for lower electronic states (141 atoms): 18 s on one H100.", "r²SCAN+rVV10 single point of a molecule in our DFT code, with a search for lower electronic states, 2 runs (20 to 28 atoms): 36 to 44 s each on 16 vCPUs (AMD EPYC).", "rev-vdW-DF2 single point of a molecule in our DFT code, with a search for lower electronic states, 2 runs (20 to 28 atoms): 24 s each on 16 vCPUs (AMD EPYC).", "RPBE single point of a molecule in our DFT code, with a search for lower electronic states, 2 runs (20 to 28 atoms): 15 to 16 s each on 16 vCPUs (AMD EPYC).", "r²SCAN+rVV10 single point of the bulk crystal in our DFT code, with a search for lower electronic states (6 atoms): 3 s on 16 vCPUs (AMD EPYC).", "rev-vdW-DF2 single point of the bulk crystal in our DFT code, with a search for lower electronic states (6 atoms): 4 s on 16 vCPUs (AMD EPYC).", "RPBE single point of the bulk crystal in our DFT code, with a search for lower electronic states (6 atoms): 3 s on 16 vCPUs (AMD EPYC).", "HSE06-D3(BJ) single point of the bulk crystal in our DFT code, with a search for lower electronic states (6 atoms): 47 s on 16 vCPUs (AMD EPYC).", "ωB97M-V single point of the bulk crystal in our DFT code, with a search for lower electronic states (6 atoms): 15 s on one H200."]}